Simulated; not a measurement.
{"material": "amorphous SiO₂/largely crystalline HfO₂ with an oxide layer of 75% Ac and 25% Y", "family": "dipole layers between amorphous silica and largely crystalline hafnia", "design": {"dopant": "Y", "codopant": "Ac", "share": 75}, "added_cations_1e14_per_cm2": {"Ac": 5.44, "Y": 1.81}, "method": "Learned potentials made this structure. NEP89 quenched the two films, and PET-MAD relaxed them, and then, with every mass set to 25 u, melted the middle of the stack at 5000 K, held it at 3200 K for 4.5 ps, cooled it to 1400 K in 9 ps and then to 100 K, and relaxed it. r²SCAN at 500 eV (PAW, Γ point, dipole correction) then relaxed it for up to 12 steps, towards 0.12 eV/Å. Atoms tagged 0 stayed where the potentials put them, and those tagged 2 moved as one body. The undoped stacks' and crystalline oxides' values were calculated beforehand in the DFT code, with the same PAW files. A threshold shift is the vacuum step of a blank, which is the same stack with a layer of HfO₂, less this stack's.", "check_against_measurements": "This method missed its check: for six elements, differences between mean shifts were 0.32 V off, where 0.25 was allowed and predicting no change gives 0.44. That supports a large change's direction, and not its size. The other quantities are unchecked. No measured shift was compared for Ac. Measured with Y alone, in other stacks: −0.14 V for 0.1 nm of its oxide, and −0.22 V for 0.7 nm (Zheng et al., IEEE Transactions on Electron Devices, 2022).", "limits": "There is no silicon channel, gate metal or fixed charge, and the layer was put at the interface by hand. The potentials have no explicit long-range electrostatics. PET-MAD's energies favour large dipoles more than r²SCAN's do, so it probably exaggerates differences between layers. The slab's free faces can set its gap. The melt's height is fixed by an assumed volume for each oxide, which the added thickness mostly repeats.", "note": "This is one small glass. Its step scatters from glass to glass by 0.6 to 1.2 V, depending on the layer, so only the mean of many is a prediction. A state's shares are as the DFT code divides it among the atoms, and another division would give other shares.", "zero_of_the_shifts": "The blank only adds HfO₂ to HfO₂, which should shift nothing, yet its vacuum step lies 0.26 ± 0.05 V from that of the stack with no layer, for an unknown cause. So the zero of these shifts is unsure by about that much, and those from the blank were mostly more negative than the measured ones.", "threshold_shift_of_all_cells_V": {"mean": -0.555, "standard_error": 0.07, "cells": 128, "mean_from_the_stack_with_no_layer": -0.291}, "r2SCAN": {"vacuum_step_hafnia_less_silica_eV": -0.206, "slab_gap_eV": 4.283, "highest_filled_state_shares": {"O": 0.93, "Si": 0.01, "Hf": 0.0, "Y": 0.06, "Ac": 0.0}, "lowest_empty_state_shares": {"O": 0.64, "Si": 0.11, "Hf": 0.18, "Y": 0.01, "Ac": 0.06}, "threshold_shift_V": -1.319, "largest_force_left_eV_per_angstrom": 0.055, "dopants": {"Ac": {"effective_coordination_number": 6.17, "oxygen_bond_angstrom": 2.568, "share_of_its_oxygens_on_Si": 0.36, "share_of_its_oxygens_on_Hf": 0.82}, "Y": {"effective_coordination_number": 5.07, "oxygen_bond_angstrom": 2.265, "share_of_its_oxygens_on_Si": 0.5, "share_of_its_oxygens_on_Hf": 0.7}}, "Si_O_Si_bridges": 40, "oxygens_on_one_Si": 16, "O_O_bonds": 0}, "structure_from_the_learned_potentials": {"cell_angstrom": [10.5, 10.5, 30.0], "elements": "O Si Si O O O Si O O O O Si O Si Si O Si Si O O O Si Si O O O O O O O O O Si O O O Si Si O O O Si O O O O Si O Si O Si O O O O Si O O Si Si O O Si Si O O Si O Si O O O Hf O O Hf O O Hf O O O Hf Hf Hf O O Hf O O Hf O O Hf O O O Hf O O O O O O Hf Hf O O O O O O O O O O O Hf Hf O O O O O O Hf Hf O O Hf O O Hf Hf Hf O O O O Hf O Hf Hf Hf Y Ac O O O O Ac Y Ac O O O O Ac O O Ac O Ac O", "tags": "11011110011110101111101110110111100101000000001100000110011111001001000012212211222112212211122211111112211121121222122111212212221122222111122111111111111111111111", "positions_angstrom": [[1.09, 2.371, 9.956], [1.78, 8.096, 9.654], [0.545, 3.571, 9.071], [2.995, 1.179, 11.014], [0.143, 4.738, 10.15], [6.941, 3.709, 13.154], [3.304, 3.674, 13.366], [4.433, 6.752, 5.484], [5.133, 9.379, 5.98], [3.693, 10.169, 12.956], [4.846, 5.533, 9.698], [10.15, 6.176, 10.698], [3.854, 8.806, 15.466], [8.955, 9.348, 7.121], [7.729, 2.34, 13.54], [5.259, 4.156, 5.54], [6.882, 8.174, 16.5], [2.311, 8.665, 16.14], [1.219, 9.803, 15.742], [7.386, 1.095, 9.716], [6.377, 6.197, 12.493], [8.358, 6.497, 8.374], [3.576, 10.216, 11.349], [4.538, 4.498, 12.652], [2.396, 4.415, 14.542], [4.256, 7.725, 7.921], [8.735, 6.507, 9.948], [9.916, 6.13, 12.281], [6.817, 6.023, 8.298], [5.965, 8.839, 13.546], [6.422, 9.698, 16.11], [8.855, 2.623, 14.694], [6.155, 10.473, 9.572], [9.848, 2.943, 8.097], [9.446, 10.3, 8.335], [5.755, 7.778, 17.585], [4.066, 5.213, 5.918], [1.709, 2.028, 11.407], [5.896, 3.523, 7.95], [5.955, 1.586, 6.025], [10.474, 4.151, 5.807], [6.244, 3.152, 6.404], [1.408, 8.662, 8.158], [2.59, 8.597, 5.917], [10.284, 9.016, 6.195], [8.441, 7.936, 7.694], [6.12, 4.665, 12.076], [9.448, 10.234, 10.997], [6.064, 0.06, 6.638], [7.864, 3.404, 6.218], [1.165, 8.214, 6.624], [2.559, 4.74, 5.47], [1.379, 4.453, 7.974], [7.296, 9.257, 9.709], [2.179, 3.337, 12.233], [1.242, 4.994, 6.422], [0.971, 6.608, 6.453], [2.554, 6.678, 9.531], [9.647, 0.596, 12.378], [8.527, 10.393, 9.68], [5.08, 10.234, 10.724], [6.612, 4.209, 10.549], [9.262, 3.897, 6.882], [3.867, 6.323, 8.711], [2.632, 9.135, 10.569], [5.434, 0.229, 8.138], [4.122, 8.143, 6.323], [0.453, 7.579, 10.423], [6.134, 4.733, 9.012], [9.126, 5.378, 7.524], [7.634, 10.082, 6.481], [3.843, 5.244, 7.517], [3.931, 2.307, 19.209], [5.571, 7.659, 22.713], [5.569, 10.382, 22.519], [9.166, 3.433, 16.514], [9.07, 7.658, 22.711], [7.322, 5.172, 24.474], [2.694, 5.278, 16.629], [5.568, 0.723, 18.649], [9.073, 10.382, 22.52], [0.32, 2.731, 24.524], [9.07, 3.879, 24.101], [9.324, 5.314, 20.09], [5.12, 10.394, 14.368], [3.819, 5.173, 24.474], [9.068, 2.408, 22.711], [4.696, 9.6, 17.53], [3.819, 7.981, 24.526], [7.32, 2.731, 24.53], [9.075, 10.015, 20.425], [4.541, 8.972, 19.53], [6.597, 1.325, 14.138], [9.072, 9.128, 24.103], [0.321, 7.98, 24.526], [0.321, 10.423, 24.477], [9.018, 0.717, 18.769], [0.248, 2.07, 19.184], [7.256, 1.223, 20.783], [5.768, 3.387, 18.658], [8.858, 3.438, 18.91], [7.592, 2.027, 16.907], [7.328, 9.054, 20.331], [0.319, 5.173, 24.474], [2.071, 3.878, 24.101], [9.054, 6.436, 16.425], [4.465, 5.632, 15.908], [4.009, 1.045, 20.797], [7.32, 10.421, 24.477], [3.614, 3.873, 20.272], [0.153, 1.036, 20.848], [9.072, 5.132, 22.517], [3.568, 6.661, 20.894], [2.071, 10.381, 22.52], [5.571, 5.133, 22.518], [5.571, 2.408, 22.714], [2.131, 1.496, 18.683], [5.571, 3.879, 24.101], [7.32, 6.544, 23.001], [0.036, 1.997, 17.02], [3.922, 2.405, 14.155], [1.856, 7.112, 15.971], [2.071, 2.407, 22.712], [0.421, 6.354, 20.859], [3.82, 2.732, 24.527], [3.82, 1.292, 23.002], [7.327, 2.1, 18.908], [7.321, 7.98, 24.528], [2.069, 5.132, 22.518], [2.07, 9.128, 24.102], [0.608, 3.893, 19.938], [2.682, 5.846, 18.507], [0.319, 6.543, 23.0], [5.571, 9.129, 24.103], [0.319, 1.292, 23.001], [2.07, 7.659, 22.71], [3.82, 10.422, 24.478], [10.478, 8.92, 19.775], [3.358, 3.376, 17.145], [2.13, 5.215, 20.376], [8.558, 1.796, 12.27], [7.319, 1.293, 23.003], [3.82, 6.544, 23.0], [5.746, 10.215, 20.504], [0.959, 6.181, 13.936], [5.455, 6.058, 19.558], [7.521, 6.021, 20.639], [0.661, 1.217, 12.368], [7.133, 7.129, 15.311], [9.317, 10.166, 13.64], [5.647, 3.401, 16.002], [4.626, 7.002, 13.96], [2.17, 9.033, 20.317], [2.734, 9.044, 17.692], [7.761, 4.849, 16.45], [9.752, 7.352, 14.766], [9.472, 6.136, 18.358], [2.17, 1.646, 15.812], [4.327, 0.731, 16.226], [2.721, 6.974, 13.21], [8.125, 7.85, 12.996], [8.387, 8.341, 17.128], [9.184, 10.438, 16.158], [0.012, 4.908, 16.029]]}, "structure_after_r2SCAN": {"cell_angstrom": [10.5, 10.5, 30.0], "elements": "O Si Si O O O Si O O O O Si O Si Si O Si Si O O O Si Si O O O O O O O O O Si O O O Si Si O O O Si O O O O Si O Si O Si O O O O Si O O Si Si O O Si Si O O Si O Si O O O Hf O O Hf O O Hf O O O Hf Hf Hf O O Hf O O Hf O O Hf O O O Hf O O O O O O Hf Hf O O O O O O O O O O O Hf Hf O O O O O O Hf Hf O O Hf O O Hf Hf Hf O O O O Hf O Hf Hf Hf Y Ac O O O O Ac Y Ac O O O O Ac O O Ac O Ac O", "tags": "11011110011110101111101110110111100101000000001100000110011111001001000012212211222112212211122211111112211121121222122111212212221122222111122111111111111111111111", "positions_angstrom": [[1.19, 2.348, 9.834], [1.771, 8.091, 9.653], [0.545, 3.571, 9.071], [3.174, 1.16, 10.798], [0.152, 4.69, 10.162], [7.168, 3.767, 13.004], [3.525, 3.69, 13.16], [4.433, 6.752, 5.484], [5.133, 9.379, 5.98], [3.757, 10.223, 12.88], [4.848, 5.524, 9.691], [10.169, 6.132, 10.684], [4.131, 8.809, 15.23], [8.955, 9.348, 7.121], [7.988, 2.389, 13.305], [5.259, 4.156, 5.54], [7.114, 8.142, 16.232], [2.595, 8.673, 15.892], [1.508, 9.798, 15.48], [7.374, 1.06, 9.738], [6.588, 6.251, 12.293], [8.358, 6.497, 8.374], [3.614, 10.185, 11.289], [4.745, 4.57, 12.51], [2.591, 4.392, 14.319], [4.256, 7.725, 7.921], [8.757, 6.476, 9.936], [9.992, 6.065, 12.26], [6.817, 6.023, 8.298], [6.141, 8.896, 13.264], [6.686, 9.666, 15.822], [9.118, 2.704, 14.425], [6.175, 10.406, 9.554], [9.848, 2.943, 8.097], [9.446, 10.3, 8.335], [5.964, 7.73, 17.28], [4.066, 5.213, 5.918], [1.917, 2.032, 11.234], [5.896, 3.523, 7.95], [5.955, 1.586, 6.025], [10.474, 4.151, 5.807], [6.244, 3.152, 6.404], [1.408, 8.662, 8.158], [2.59, 8.597, 5.917], [10.284, 9.016, 6.195], [8.441, 7.936, 7.694], [6.317, 4.715, 11.969], [9.549, 10.207, 10.919], [6.064, 0.06, 6.638], [7.864, 3.404, 6.218], [1.165, 8.214, 6.624], [2.559, 4.74, 5.47], [1.379, 4.453, 7.974], [7.35, 9.224, 9.67], [2.434, 3.359, 11.982], [1.242, 4.994, 6.422], [0.971, 6.608, 6.453], [2.554, 6.678, 9.517], [9.862, 0.649, 12.232], [8.545, 10.391, 9.676], [5.103, 10.033, 10.654], [6.721, 4.193, 10.452], [9.262, 3.897, 6.882], [3.867, 6.323, 8.711], [2.582, 9.146, 10.563], [5.434, 0.229, 8.138], [4.122, 8.143, 6.323], [0.443, 7.549, 10.394], [6.134, 4.733, 9.012], [9.126, 5.378, 7.524], [7.634, 10.082, 6.481], [3.843, 5.244, 7.517], [4.304, 2.283, 18.898], [5.99, 7.585, 22.392], [5.989, 10.309, 22.198], [9.478, 3.445, 16.249], [9.49, 7.585, 22.39], [7.742, 5.099, 24.153], [3.02, 5.273, 16.346], [5.962, 0.685, 18.348], [9.492, 10.308, 22.199], [0.739, 2.658, 24.203], [9.49, 3.806, 23.78], [9.731, 5.288, 19.799], [5.363, 10.443, 14.14], [4.239, 5.1, 24.153], [9.488, 2.334, 22.39], [4.984, 9.584, 17.274], [4.239, 7.908, 24.205], [7.74, 2.657, 24.208], [9.423, 9.972, 20.105], [4.856, 8.966, 19.258], [6.854, 1.354, 13.843], [9.491, 9.055, 23.782], [0.74, 7.907, 24.205], [0.741, 10.35, 24.156], [9.376, 0.701, 18.474], [0.609, 2.048, 18.897], [7.662, 1.166, 20.486], [6.132, 3.362, 18.367], [9.213, 3.423, 18.632], [7.945, 1.995, 16.627], [7.68, 9.007, 20.0], [0.739, 5.1, 24.153], [2.491, 3.805, 23.78], [9.322, 6.452, 16.199], [4.749, 5.619, 15.554], [4.432, 1.056, 20.497], [7.74, 10.348, 24.155], [4.005, 3.84, 19.962], [0.549, 0.962, 20.53], [9.492, 5.059, 22.196], [3.958, 6.596, 20.594], [2.491, 10.308, 22.198], [5.991, 5.059, 22.197], [5.991, 2.334, 22.393], [2.487, 1.512, 18.364], [5.991, 3.806, 23.78], [7.74, 6.47, 22.68], [0.36, 2.029, 16.754], [4.185, 2.408, 13.878], [2.16, 7.116, 15.738], [2.491, 2.334, 22.39], [0.846, 6.348, 20.547], [4.24, 2.658, 24.206], [4.24, 1.219, 22.681], [7.688, 2.071, 18.614], [7.741, 7.907, 24.207], [2.489, 5.059, 22.197], [2.49, 9.055, 23.781], [0.978, 3.858, 19.662], [3.016, 5.85, 18.221], [0.739, 6.469, 22.679], [5.991, 9.056, 23.782], [0.739, 1.219, 22.68], [2.49, 7.586, 22.389], [4.24, 10.349, 24.156], [10.765, 8.869, 19.379], [3.705, 3.404, 16.887], [2.523, 5.158, 20.059], [8.835, 1.894, 12.02], [7.739, 1.22, 22.682], [4.24, 6.47, 22.679], [6.116, 10.18, 20.185], [1.166, 6.229, 13.777], [5.862, 5.993, 19.3], [7.947, 5.989, 20.391], [0.897, 1.202, 12.202], [7.383, 7.123, 15.029], [9.512, 10.266, 13.507], [5.963, 3.386, 15.724], [4.837, 7.044, 13.705], [2.474, 8.849, 19.997], [3.013, 9.065, 17.438], [8.054, 4.852, 16.256], [10.034, 7.497, 14.628], [9.873, 6.123, 18.083], [2.468, 1.644, 15.588], [4.654, 0.753, 15.997], [2.92, 6.973, 12.957], [8.341, 7.949, 12.825], [8.571, 8.285, 16.952], [9.514, 10.363, 16.007], [0.268, 4.954, 15.722]]}, "run_times": ["melt and quench of 2 cells with the learned potential PET-MAD, 64 runs (164 atoms): 2,298 to 8,428 s each on 4 vCPUs (AMD EPYC, Intel Xeon).", "r²SCAN relaxation, 128 runs (164 atoms): 363 to 3,059 s each on 16 vCPUs (AMD EPYC, Intel Xeon).", "HSE06 single point, 4 runs (164 atoms): 1,008 to 1,417 s each on 16 vCPUs (AMD EPYC, Intel Xeon)."]}